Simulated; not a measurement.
{"formula": "HfCo4Al3", "space_group": "P4/mmm", "property": "magnetic ground state among collinear orders", "method": {"name": "r²SCAN", "program": "dft", "known_error": "On metals of V to Ni other than oxides and halides in our tests, it told rightly whether a magnet has a net moment or is an antiferromagnet in 82 of 96, made strong magnets' net moments 14% too large on average, and gave moments to 13 of 22 that have no magnetic order. Its competing phases and elements may have used any of our builds. Put on one zero, their energies agreed within 0.13 meV per atom in nine of ten, but about one magnetic run in fifty ended in another state."}, "notes": ["The moments are spins alone, and a site's is that within a sphere whose radius is about 0.4 of its atom's shortest bond.", "The values with spin–orbit coupling rest on a further run, with no atom moved and the spins started along c. All the others leave it out.", "r²SCAN puts the magnetic metals Cr, Fe and Co too low in energy beside many of their compounds, so one that has been made can seem unstable, most of all where that element is among its competing phases.", "Plain r²SCAN's moments in the antiferromagnetic metals that we tested were about right where the measured ones are large, but 1 to 2 μB too high where those are about 2 μB or less. Plain r²SCAN also gives moments, small or large, to many metals that have no magnetic order."], "caution": "Some of these results are doubtful; see the notes after them.", "structure": {"cell": {"a": 4.172, "c": 5.784}, "sites": [["Hf", "1a", 0, 0, 0], ["Co", "4i", 0, 0.5, 0.2624], ["Al", "1b", 0, 0, 0.5], ["Al", "1c", 0.5, 0.5, 0], ["Al", "1d", 0.5, 0.5, 0.5]], "relaxed_in": "r²SCAN", "starting_structure": "a calculated one from the Alexandria database"}, "values": {"magnetic_order": "antiferromagnetic", "kind_of_order_is_decided_in_this_method": true, "net_moment_μB_per_formula_unit": 0.0, "site_moments_μB": {"Co": [0.9, -0.9]}, "with_spin_orbit": {"sizes_of_spin_moments_μB": {"Co": 0.88}}, "without_it_on_the_same_k_points": {"sizes_of_spin_moments_μB": {"Co": 0.89}}, "list_of_orders": [{"order": "the ground state's order (spins opposed in all of the Co–Co pairs at 2.76 Å, none at 2.92 Å and all at 3.06 Å)", "energy_meV_per_magnetic_atom": -39}, {"order": "spins opposed in none of the Co–Co pairs at 2.76 Å, half at 2.92 Å and none at 3.06 Å", "energy_meV_per_magnetic_atom": -20}, {"order": "spins opposed in all of the Co–Co pairs at 2.76 Å, none at 2.92 Å and none at 3.06 Å", "energy_meV_per_magnetic_atom": -17.9}, {"order": "spins opposed in none of the Co–Co pairs at 2.76 Å, none at 2.92 Å and all at 3.06 Å (0.7 μB on Co)", "energy_meV_per_magnetic_atom": -8.8}, {"order": "parallel spins (0.6 μB on Co)", "energy_meV_per_magnetic_atom": 0}]}, "ground_state": {"method": "r²SCAN", "program": "dft", "energy_above_hull_meV_per_atom": 41}, "notes_on_the_results": {"notes": ["By their coarse meshes of k-points, the list's energies can be several meV off.", "Spins are opposed in all of the Co–Co pairs at 2.75 Å and in none at 2.95 Å. The spins form alternating (001) layers, 2.8 to 3.0 Å apart.", "This is the lowest state found from 14 collinear starts. The list's distances and energies, per Co, are from rougher runs with fewer k-points, on the structure relaxed from parallel spins. With the two compared states relaxed and with the full k-points, this state lies 40 meV per Co below parallel spins. The list leaves out further states, from +11.6 up."]}}